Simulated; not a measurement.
{"step": "Si–F + H₂O → Si–OH + HF", "site": "a dangling bond on Si, backed by two Si and one Ge (a centre of the Pb family)", "place": "0.9 Å into the Si₀.₇₅Ge₀.₂₅ from interface 1, strained Si₀.₇₅Ge₀.₂₅(001) under SiO₂", "stack": "SiO₂ on strained Si₀.₇₅Ge₀.₂₅(001)", "series": ["water at one passivated site (at H106, a dangling bond on Si, backed by two Si and one Ge (a centre of the Pb family)) in a stack of SiO₂ on strained Si₀.₇₅Ge₀.₂₅(001), by the passivant", "the step X–F + H₂O → X–OH + HF (X is the site's own atom), at the dangling bonds in a stack of SiO₂ on strained Si₀.₇₅Ge₀.₂₅(001)", "X–F + H₂O → X–OH + HF (X is the site's own atom), at the dangling bond that H106 leaves in a stack of SiO₂ on Si(001) (model 3), and in stacks of the same bonding, by the channel's share of Ge"], "model": "The clean cell has 208 atoms and is 10.9 × 10.9 Å in the plane. It repeats 18 Å of Si₀.₇₅Ge₀.₂₅ and 12 Å of amorphous SiO₂, with no vacuum. In the plane the Si₀.₇₅Ge₀.₂₅ has r²SCAN's lattice constant of Si (a = 5.444 Å). The alloy is ordered, but its atoms that bond to the film's anions are all Si, and so are those that bear H. Its band edges are those of a 16-atom cell of another order, which in r²SCAN lay within 0.06 eV (about 10% of the gap) of the mean of six random 64-atom ones. The film is one small, fully bonded network of about 2.2 g/cm³, which stands in for the glass. The channel's atoms with one, two and three bonds to O number 2, 5 and 2 at interface 1, and 2, 5 and 0 at interface 2. The cell has the bonds of a model of SiO₂ on Si(001). That is one of 48 networks that were annealed by switching bonds under a model of springs, with six H atoms on chosen sorts of site. The learned potential PET-MAD relaxed the lowest, and r²SCAN chose among eight for a low energy, a clean gap, a small field in the channel and a usual density. The cell was aged until 47 anneals and pushes with PET-MAD proposed nothing that r²SCAN put 0.01 eV lower. r²SCAN then relaxed its atoms and its period. A real interface has many local structures, and this is only one. The disorder of so small a cell leaves a built-in field of about 0.5 V/nm in the film, in HSE06, which shifts its levels with depth. The alloy's order has two planes of pure Si and two of half Ge in turn, which a trend with depth will follow. The three planes beside interface 2 have no Ge.", "method": "Plane-wave PAW DFT in our DFT code, with waves that fade out about a cutoff of 510 eV and end at 561, the one k-point (¼, ¼, ¼) and 0.01 eV of Gaussian smearing. A model of springs sketched routes for this step, with its possible partners and the sides from which they meet. A learned potential followed those, and proposed 4 routes. The meta-GGA r²SCAN took a single point at each one's top, and relaxed the ends of each, with all atoms free in a fixed lattice. It ran a climbing-image nudged elastic band of five inner images on 3 of them, and the one with about the lowest top is given, with a preference for the named bonds and for low ends. The screened hybrid HSE06 then relaxed that route's ends and band again. The values in the double range-separated hybrid HISS are single points on HSE06's structures. The values in r²SCAN+rVV10 and the GGA RPBE are single points on r²SCAN's structures. The periodic images of each stage's fitted dipole are removed by this study's own model of layered dielectrics. Every functional's start, top and end were solved with a search for lower electronic states. This is one step at one site of one model, and another mechanism can be lower. The energies have no vibrations, tunnelling or temperature.", "known_errors": "Against 10 measured activation energies of H₂'s reaction with dangling bonds and of the H's loss, with zero-point terms, HSE06 was 0.35 eV off on average (16% of their size). That missed our marks, but beat predicting no change between like cases. The others' mean misses were: HISS 0.36 eV (17%), r²SCAN 0.39 eV (18%). At the Si and Ge of a channel, its barriers counted from H₂ in the gas were on average 0.33 eV too low (21%), and its energies to free an H atom 0.48 eV too high (18%). Some of the measured barriers count from H₂ dissolved in the oxide, which could move that first error by 0.1 eV (6%) either way. Those are all in Si, SiGe, SiC or SiO₂, and no other material's, passivant's or step's energy was checked. In 162 cases drawn at random, a wider search from another seed found a top over 0.1 eV lower in r²SCAN for 11, by up to 1.05 eV (65% of its barrier). In 124 cases, VASP's r²SCAN barrier on the same structures differed by 0.01 eV on average (0.9%). A site alone was relaxed once from the clean stack's structure, with no search for lower forms. ", "notes": ["In r²SCAN another route's start, with the reactants placed otherwise, lies 0.26 eV under this one's, so the barrier from there is that much higher."], "conventions": "The reaction energy is the end's less the start's. Each is this route's own local minimum, with the reactants or the products side by side, and their lowest form can lie well under it. Atoms keep their numbers in the clean stack, but for added ones and the site's own H, which follow those, and z runs across the layers. Each near atom is given in one periodic image, so a bond may cross the cell's edge. An IAO charge is an atom's charge in our DFT code's intrinsic atomic orbitals.", "bonds_in_HSE06": {"broken": ["Si100–F209", "O210–H212"], "formed": ["Si100–O210", "F209–H212"]}, "barrier_eV": {"HSE06": 0.85, "HISS": 0.94, "r²SCAN": 0.89, "r²SCAN+rVV10": 0.88, "RPBE": 0.76}, "reverse_barrier_eV": {"HSE06": 0.96, "HISS": 1.05, "r²SCAN": 0.94, "r²SCAN+rVV10": 0.92, "RPBE": 0.83}, "reaction_energy_eV": {"HSE06": -0.11, "HISS": -0.11, "r²SCAN": -0.05, "r²SCAN+rVV10": -0.04, "RPBE": -0.07}, "eV over the neutral passivated site alone and H₂O in the gas": {"start": {"HSE06": 0.23, "HISS": 0.16, "r²SCAN": -0.03, "r²SCAN+rVV10": -0.25, "RPBE": 0.68}, "top": {"HSE06": 1.08, "HISS": 1.11, "r²SCAN": 0.86, "r²SCAN+rVV10": 0.64, "RPBE": 1.44}, "end": {"HSE06": 0.11, "HISS": 0.05, "r²SCAN": -0.09, "r²SCAN+rVV10": -0.29, "RPBE": 0.61}}, "agreement_of_the_functionals": {"spread_of_the_barrier": "0.18 eV, or 21% of HSE06's barrier", "all_give_the_reaction_energy_one_sign": true}, "paths": {"HSE06": {"distance_along_it_angstrom": [0.0, 1.21, 2.58, 3.79, 5.05, 5.85, 7.05], "uncorrected_energy_eV": [0.0, 0.08, 0.3, 0.85, 0.1, -0.03, -0.11], "lengths_angstrom": {"Si100–F209": [1.62, 1.62, 1.66, 2.09, 3.03, 3.19, 3.22], "Si100–O210": [3.34, 2.49, 1.99, 1.78, 1.67, 1.67, 1.67], "F209–H212": [2.14, 2.73, 2.13, 1.25, 0.95, 0.95, 0.96], "O210–H212": [0.96, 0.96, 0.97, 1.1, 1.52, 1.54, 1.54]}}, "r²SCAN": {"distance_along_it_angstrom": [0.0, 1.01, 2.43, 3.61, 4.79, 5.98, 7.16], "uncorrected_energy_eV": [0.0, 0.08, 0.34, 0.89, 0.17, 0.0, -0.05], "lengths_angstrom": {"Si100–F209": [1.63, 1.63, 1.67, 2.11, 3.0, 3.21, 3.22], "Si100–O210": [3.32, 2.69, 2.01, 1.79, 1.67, 1.68, 1.67], "F209–H212": [2.16, 2.59, 2.1, 1.27, 0.96, 0.96, 0.96], "O210–H212": [0.96, 0.96, 0.97, 1.1, 1.52, 1.55, 1.54]}}}, "hydrogen's_vibrations_in_r²SCAN": {"moving_atoms_with_all_others_held": ["H212"], "harmonic_modes_per_cm": {"start": [384, 1103, 3743], "top": [593, 1117, 2014], "end": [757, 930, 3126]}, "note": "The top's unstable mode needs atoms that are held here, so it isn't among these, and the top's zero-point term keeps a mode too many.", "zero_point_energy_to_add_eV": {"barrier": {"H": -0.093, "D": -0.066}, "reverse_barrier": {"H": -0.068, "D": -0.048}, "reaction_energy": {"H": -0.026, "D": -0.018}}}, "rates": {"about": "Estimates as (kT/h) exp(−barrier/kT), with any zero-point term above, and with no entropy or tunnelling. They are for atoms that already lie as at that end, so the supply of a reactant isn't in them. A barrier under 0.15 eV has none, nor has a path with no top between its ends, or an end that is held or that lies over a dip. The isotope ratio is from the harmonic partition functions of the modes above. An error of 0.1 eV is a factor of 18 at 125 °C, and of 6 at 400 °C.", "forward at 125 °C": {"log10_per_second": {"HSE06": 3.3, "HISS": 2.2, "r²SCAN": 2.8, "r²SCAN+rVV10": 3.0, "RPBE": 4.5}, "spread_in_decades": 2.3, "rate_over_that_with_D_for_every_moving_H": 2.3}, "forward at 400 °C": {"log10_per_second": {"HSE06": 7.5, "HISS": 6.8, "r²SCAN": 7.2, "r²SCAN+rVV10": 7.3, "RPBE": 8.2}, "spread_in_decades": 1.4, "rate_over_that_with_D_for_every_moving_H": 1.6}, "reverse at 125 °C": {"log10_per_second": {"HSE06": 1.6, "HISS": 0.5, "r²SCAN": 1.9, "r²SCAN+rVV10": 2.1, "RPBE": 3.3}, "spread_in_decades": 2.8, "rate_over_that_with_D_for_every_moving_H": 1.7}, "reverse at 400 °C": {"log10_per_second": {"HSE06": 6.5, "HISS": 5.8, "r²SCAN": 6.6, "r²SCAN+rVV10": 6.8, "RPBE": 7.4}, "spread_in_decades": 1.6, "rate_over_that_with_D_for_every_moving_H": 1.4}}, "electrons_in_HSE06": {"gap of Si₀.₇₅Ge₀.₂₅, eV": 0.91, "start": {"iao_charges": {"F209": -0.54, "O210": -0.78, "H211": 0.38, "H212": 0.39, "Si100": 0.58}}, "top": {"iao_charges": {"F209": -0.59, "O210": -0.7, "H211": 0.39, "H212": 0.42, "Si100": 0.58}}, "end": {"iao_charges": {"F209": -0.52, "O210": -0.79, "H211": 0.38, "H212": 0.45, "Si100": 0.51}}}, "ends_in_HSE06": {"start": [{"atom": "F209", "bonds_angstrom": {"Si100": 1.621}}, {"atom": "O210", "bonds_angstrom": {"H212": 0.956, "H211": 0.966}, "bond_angles_degrees": [103.7]}, {"atom": "H211", "bonds_angstrom": {"O210": 0.966}}, {"atom": "H212", "bonds_angstrom": {"O210": 0.956}}, {"atom": "Si100", "bonds_angstrom": {"F209": 1.621, "Si92": 2.31, "Si105": 2.311, "Ge93": 2.417}, "bond_angles_degrees": [99.5, 103.5, 108.2, 112.5, 115.2, 118.5]}], "end": [{"atom": "F209", "bonds_angstrom": {"H212": 0.955}}, {"atom": "O210", "bonds_angstrom": {"H211": 0.975, "Si100": 1.666}, "bond_angles_degrees": [116.9]}, {"atom": "H211", "bonds_angstrom": {"O210": 0.975}}, {"atom": "H212", "bonds_angstrom": {"F209": 0.955}}, {"atom": "Si100", "bonds_angstrom": {"O210": 1.666, "Si105": 2.313, "Si92": 2.319, "Ge93": 2.395}, "bond_angles_degrees": [101.7, 107.4, 108.4, 109.1, 112.8, 116.9]}]}, "near_atoms_in_HSE06_angstrom": {"start": {"H212": [1.12, 1.1, 0.53], "O210": [1.51, 1.86, 0.11], "F209": [0.07, -0.25, -0.75], "H211": [0.74, 2.35, -0.22], "Si100": [1.25, -1.03, -1.53], "O197": [-2.4, 1.65, 0.14], "O107": [-1.68, 1.33, -2.35], "O192": [-1.95, 0.27, 2.31], "O108": [-0.48, 3.1, -1.22], "Si97": [-1.97, 2.43, -1.2], "O172": [1.98, 1.08, 2.65], "Si105": [2.65, -1.99, 0.04], "O174": [3.15, -0.66, 0.89], "Si92": [0.12, -2.42, -2.98], "Si135": [2.98, -0.17, 2.44], "O200": [2.11, -3.03, 1.19], "O190": [-1.59, -3.3, -0.23], "Ge93": [2.84, 0.39, -2.66], "O204": [-2.49, -2.36, 2.0], "Si89": [-2.68, 0.24, -3.05], "Si134": [-2.58, -1.07, 2.97], "O206": [2.32, -1.41, 3.24], "O157": [0.58, 3.29, 2.68], "Si90": [0.31, 3.39, -2.7], "Si117": [1.92, -2.92, 2.8], "Si127": [2.05, 2.68, 2.89], "O183": [0.39, -3.29, 3.13], "O171": [4.25, 2.47, -0.21], "O203": [2.38, 4.43, -0.27], "O188": [3.16, 3.41, 1.99], "Si101": [4.61, 1.54, -1.49], "Si123": [3.64, 3.77, 0.51], "Si98": [1.54, 4.99, -1.54]}, "top, those over 0.1 Å from the start": {"H212": [0.0, 0.0, 0.0], "O210": [0.77, 0.62, -0.48], "F209": [-0.32, -1.21, -0.02], "H211": [0.47, 1.48, -0.85], "Si100": [1.26, -0.85, -1.35], "O107": [-1.65, 1.22, -2.27], "O108": [-0.34, 2.93, -1.23], "O172": [1.97, 1.16, 2.42], "O174": [3.33, -0.67, 0.9], "Si92": [0.12, -2.29, -2.83], "O190": [-1.66, -3.51, -0.16], "O206": [2.26, -1.3, 3.2], "O171": [4.14, 2.36, -0.18], "O203": [2.33, 4.28, -0.33]}, "end, those over 0.1 Å from the start": {"H212": [0.08, -0.49, 0.67], "O210": [0.27, 0.03, -0.76], "F209": [0.2, -1.02, 1.46], "H211": [-0.43, 0.44, -1.3], "O107": [-1.65, 1.21, -2.2], "O192": [-2.04, 0.34, 2.35], "O172": [1.94, 1.15, 2.46], "Ge93": [2.92, 0.37, -2.74], "O171": [4.12, 2.39, -0.2], "O203": [2.33, 4.34, -0.29]}}, "other_routes_in_r²SCAN": ["Its top lies 0.13 eV over the given one's.", "Its top lies 0.17 eV over the given one's."], "run_times": ["r²SCAN relaxation in our DFT code (208 atoms): 37 s on 16 vCPUs (AMD EPYC).", "r²SCAN single point with a search for lower states in our DFT code, 4 runs (208 to 211 atoms): 97 to 220 s each on 16 vCPUs (AMD EPYC, Intel Xeon).", "sketches of the reaction's routes from a model of springs: 3 s on 2 vCPUs (Intel Xeon).", "searches for saddles and their ends with a learned potential, and not DFT (211 atoms): 56 s on one shared H100.", "r²SCAN single point in our DFT code, 4 runs (211 atoms): 51 to 79 s each on 16 vCPUs (AMD EPYC 9755, Intel Xeon).", "r²SCAN relaxation of a reaction's end in our DFT code, 9 runs (208 to 211 atoms): 61 to 310 s each on 16 vCPUs (AMD EPYC, Intel Xeon, Intel Xeon Platinum 8488C).", "r²SCAN elastic band in our DFT code, 3 runs (211 atoms): 725 to 2,317 s each on 16 vCPUs (AMD EPYC, Intel Xeon).", "r²SCAN single point with a search for lower states in our DFT code (208 atoms): 11 s on one H100.", "HSE06 relaxation in our DFT code (208 atoms): 221 s on 16 vCPUs (AMD EPYC).", "HSE06 single point with a search for lower states in our DFT code, 2 runs (208 atoms): 30 to 34 s each on one H100.", "HSE06 relaxation of a reaction's end in our DFT code, 2 runs (211 atoms): 273 to 399 s each on 16 vCPUs (AMD EPYC, Intel Xeon).", "HSE06 elastic band in our DFT code (211 atoms): 3,178 s on 32 vCPUs (Intel Xeon).", "HSE06 single point with a search for lower states in our DFT code, 3 runs (211 atoms): 451 to 699 s each on 32 vCPUs (AMD EPYC, Intel Xeon).", "HSE06 relaxation of a reaction's end in our DFT code (208 atoms): 14 s on one H100.", "HISS single point with a search for lower states in our DFT code, 3 runs (211 atoms): 564 to 1,194 s each on 32 vCPUs (AMD EPYC, Intel Xeon).", "HISS single point with a search for lower states in our DFT code (208 atoms): 58 s on one H200.", "HISS single point with a search for lower states in our DFT code (208 atoms): 45 s on one H100.", "RPBE single point with a search for lower states in our DFT code, 5 runs (208 to 211 atoms): 51 to 248 s each on 16 vCPUs (AMD EPYC, Intel Xeon).", "r²SCAN+rVV10 single point with a search for lower states in our DFT code, 5 runs (208 to 211 atoms): 75 to 185 s each on 16 vCPUs (AMD EPYC, Intel Xeon, Intel Xeon 6975P-C).", "r²SCAN displacements of hydrogen in our DFT code, 3 runs (211 atoms): 125 to 164 s each on 16 vCPUs (AMD EPYC, Intel Xeon)."]}